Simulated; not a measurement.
{"formula": "CdV2O6", "space_group": "Pbcn", "property": "spin–orbit splittings at the band edges", "method": {"name": "r²SCAN with spin–orbit coupling", "program": "dft", "known_error": "In our tests on 11 semiconductors with no atom heavier than tellurium, r²SCAN's split-off energies were typically 5% under the measured ones (in Carrier and Wei, arXiv:cond-mat/0403409), while its gaps are usually too narrow, and its spin splittings have had only one test against measurement (Sakano et al., arXiv:1205.3005)."}, "notes": ["The bands, and so the gap, were made self-consistent with spin–orbit coupling, with no atom moved.", "The crystal has an inversion, which with time reversal keeps every level twofold, so no band's spins are split.", "Coordinates of k are in the reciprocal axes of the conventional cell.", "The remaining notes are on the crystal's structure and ground state.", "The measured crystal that matches it was made under high pressure, and may be only metastable at normal pressure.", "A real form can lie above another if it is made at high pressure or temperature. DFT can also misrank two forms, as r²SCAN puts rutile above anatase, and hcp Co above bcc.", "In our tests on thirteen oxides of pentavalent V, the gap in r²SCAN was from 13% narrower than the measured one to 30% wider, and more often wider."], "values": {"r²SCAN_gap_without_the_coupling_eV": 2.62, "r²SCAN_gap_with_the_coupling_eV": 2.62, "valence_top_at": "Γ", "conduction_bottom_at": "near k = (0, 0.35, 0)", "valence_spin_splitting_meV": 0, "valence_spin_splitting_coefficient_α_eV_Å": 0, "conduction_spin_splitting_meV": 0, "conduction_spin_splitting_coefficient_α_eV_Å": 0}, "structure": {"cell": {"a": 14.141, "b": 5.76, "c": 4.891}, "sites": [["Cd", "4c", 0, 0.2184, 0.25], ["V", "8d", 0.1667, 0.3123, 0.7282], ["O", "8d", 0.0904, 0.117, 0.616], ["O", "8d", 0.1055, 0.4227, 0.017], ["O", "8d", 0.2467, 0.3484, 0.3974]], "relaxed_in": "r²SCAN", "starting_structure": "a measured one from the Crystallography Open Database"}, "ground_state": {"method": "r²SCAN", "program": "dft", "energy_above_hull_meV_per_atom": 22, "magnetic_order": "none"}, "notes_on_the_results": {"notes": ["Without the coupling, neither edge is a threefold level that lies clear of the other bands, so no split-off energy is given.", "The remaining notes are on the crystal's structure and ground state.", "The crystal lies 22 meV per atom above another structure of this formula, one from the Materials Project in space group C2/m."]}, "run_times": {"this_property": ["r²SCAN+SOC single point with band energies (36 atoms, 24 k-points, with a search for the band edges over many further k-points): 23 s on 16 vCPUs (AMD EPYC)."]}}